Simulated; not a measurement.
{"formula": "SrHfSi3O9", "space_group": "P-6c2", "property": "Pockels effect", "method": {"name": "r²SCAN perturbation theory for χ⁽²⁾, the Raman tensors, the Born charges and the vibrations at Γ, in a clamped cell at 0 K and at low optical frequency", "program": "The DFT code, with our own scripts for combining those by Veithen, Gonze and Ghosez's formula", "known_error": "In our tests on ten bulk crystals with gaps over 1.5 eV in r²SCAN, a main entry was typically 16% from the measured one and 0.6 to 1.3 times it, but three or four times off against films of AlN and GaN, and other entries were rougher."}, "notes": ["r is in Voigt's notation, with x along a and z along c. Symmetry gives the entries that aren't listed, and all change sign in the inverted crystal.", "Each largest value is over all polarisations of the light and directions of the field. The field's sense, which isn't given, is the one that makes r positive, and its parts' signs follow that.", "A field E changes the refractive index n by −n³rE/2.", "The values leave out spin–orbit coupling.", "The remaining notes are on the crystal's structure and ground state.", "The gap in r²SCAN is typically 20 to 30% too narrow, by our tests."], "values": {"largest_r_pm_per_V": 0.89, "largest_n3r_pm_per_V": 4.11, "largest_n3r_over_the_permittivity_along_the_field_pm_per_V": 0.49, "of_the_largest_r": {"light_polarised": "along a", "field": "at θ = 90° from z and φ = 90° from x", "electrons_part_pm_per_V": 0.15, "ions_part_pm_per_V": 0.74, "clamped_permittivity_along_the_field": 8.34, "vibrations_that_give_most": [{"frequency_cm-1": 124, "part_pm_per_V": 0.36, "kinetic_energy": "81% on Sr"}, {"frequency_cm-1": 372, "part_pm_per_V": 0.27, "kinetic_energy": "88% on O and 11% on Si"}, {"frequency_cm-1": 202, "part_pm_per_V": -0.19, "kinetic_energy": "49% on Hf, 31% on O and 19% on Si"}]}, "r_pm_per_V": {"r22": -0.89}, "electrons_parts_pm_per_V": {"r22": -0.15}, "ions_parts_pm_per_V": {"r22": -0.74}, "refractive_indices_for_light_polarised": {"across c": 1.663, "along c": 1.677}}, "structure": {"cell": {"a": 6.622, "c": 10.036}, "sites": [["Sr", "2a", 0, 0, 0], ["Hf", "2c", "1/3", "2/3", 0], ["Si", "6k", 0.4333, 0.052, 0.25], ["O", "6k", 0.419, 0.2912, 0.25], ["O", "12l", 0.0877, 0.394, 0.1157]], "relaxed_in": "r²SCAN", "starting_structure": "a guess, made by putting other elements into another crystal's structure, and relaxing or resizing it with learned potentials"}, "ground_state": {"method": "r²SCAN", "program": "dft", "energy_above_hull_meV_per_atom": 2, "magnetic_order": "none"}, "notes_on_the_results": {"notes": ["The electrons' response keeps r²SCAN's own gap, which is about 5.4 eV on its k-mesh, though a mesh can miss the band edges. The cell is clamped, as above its acoustic resonances, so the part that a piezoelectric strain adds is left out.", "The product n³r is largest for about the same light and field as r.", "The ratio of n³r to the clamped permittivity along the field is largest for about the same light and field as r."]}, "run_times": {"this_property": ["r²SCAN DFPT Raman tensors and χ⁽²⁾ with their ground state (28 atoms, 18 k-points, further k-points of its own for the field's response): 56 s on 16 vCPUs (AMD EPYC).", "r²SCAN DFPT Γ-point phonons, permittivity and Born charges with their ground state (28 atoms, 48 k-points, further k-points of its own for the field's response): 80 s on 16 vCPUs (AMD EPYC).", "Together these used 36 vCPU-minutes."]}}